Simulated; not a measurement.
{"formula": "CaSi2", "space_group": "R-3m", "property": "dilute substitutional solute", "of": {"solute": "P"}, "method": {"name": "r²SCAN supercell, relaxed in a fixed cell and corrected for its strain", "program": "dft", "known_error": "In pure non-magnetic metals, plain r²SCAN missed 22 measured heats of solution by 0.13 eV on average and up to 0.5, 32 changes of volume by 0.6 Å³ and up to 3.8, with transition metals' the worst, and 18 bindings with a vacancy by 0.07 eV and up to 0.2, and all three heats at saturation were 0.3 to 0.7 eV too high; no compound was checked."}, "notes": ["One atom of P took the place of one of Si or Ca in a supercell of 48 atoms that repeats every 10.3 Å, and the atoms were relaxed in the fixed cell. Each of two unlike sites was calculated.", "Only the kinds of vacancy beside the solute were calculated, and the host's commonest may be another."], "structure": {"cell": {"a": 3.837, "c": 15.823}, "sites": [["Ca", "3a", 0, 0, 0], ["Si", "6c", 0, 0, 0.197]], "relaxed_in": "r²SCAN", "starting_structure": "a calculated one from the Materials Project"}, "values": {"replaces": "Si", "heat_of_solution_from_its_element_eV": -0.33, "chemical_potential_of_the_replaced_atom_for_that_heat_from_its_element_eV": -0.07, "heat_of_solution_at_saturation_eV": 1.21, "change_of_volume_Å3_per_solute_atom": -5.8, "strongest_binding_with_a_neighbouring_vacancy_eV": 1.11, "that_vacancy_is_of": "Si"}, "ground_state": {"method": "r²SCAN", "program": "dft", "energy_above_hull_meV_per_atom": 0, "magnetic_order": "none"}, "notes_on_the_results": {"notes": ["Its heat of solution on Si is −0.33 eV, counted from black P (space group Cmce; measured enthalpies usually start from red P or else from white P, which lies higher), so dissolving it gives off heat. That is for the growth of the host that favours the solute most, with a chemical potential, counted from the element at 0 K, of −0.07 eV for Si, in equilibrium with solid Ca₃Si₄ from the Materials Project. The heat would be 1.50 eV on Ca, in the growth that favours each. So those differences needn't be site preferences. The P prefers the site of Si to that of Ca by 1.97 eV where the host is grown poorest in Si, and the site of Si to that of Ca by 1.76 eV where it is poorest in Ca. At saturation the heat on Si is 1.21 eV, with chemical potentials, counted from the elements at 0 K, of −1.47 eV for P and 0.00 eV for Si, in equilibrium with elemental Si and solid Ca₄SiP₄ from the Materials Project. The higher the heat at saturation, the less dissolves.", "With the P on Si, relaxing moves the nearest atoms: 3 Si by 0.02 Å inwards. The P ends 0.03 Å off the site, and as nearest neighbours has 3 Si at 2.39 Å. By the cell's stress and the host's bulk modulus, each atom of P would shrink the crystal by 5.8 Å³, or 26% of a mean atom's volume. This state has no moments, and no run started with one on the solute.", "On Ca the P would change the volume by −1.6 Å³, ends 1.24 Å off the site, and has 2 Si at 2.41 Å and 1 Ca at 2.77 Å.", "Its binding energy with a vacancy of Si at 2.41 Å is 1.11 eV, so they attract. There the P, which is on Si, moves 0.15 Å away from the empty site. That is counted from the solute and the vacancy in cells of their own, with every cell corrected for its strain.", "No site between the atoms was calculated. Each cell was relaxed again after the P, or a lone vacancy's neighbour, had been pushed 0.3 Å off its place, so that no symmetry could hold it. That lowered the cell's energy by 1.53 eV for the lone P on Ca, and the results above are for that form. A lower form may still have been missed. Zero-point motion and the entropy of vibrations are left out."]}, "run_times": {"this_property": ["Choice of a supercell: 4 s on 16 vCPUs (AMD EPYC).", "r²SCAN single point (3 atoms, 2,800 k-points): 15 s on 16 vCPUs (AMD EPYC).", "r²SCAN single point, 7 runs: from 14 s (3 atoms, 2,800 k-points) to 2.6 min (48 atoms, 175 k-points) on 16 vCPUs (AMD EPYC), summing to 6.7 min.", "r²SCAN relaxation in a fixed cell, 13 runs (3×3×3 k-mesh): from 13 s (48 atoms, 4 steps) to 1.9 min (48 atoms, 16 steps) on 16 vCPUs (AMD EPYC), summing to 8.4 min.", "Together these used 4.1 vCPU-hours.", "Its runs, timed or not, include those on the perfect crystal, but not any shared ones behind its elements' energies and its competing phases."]}}